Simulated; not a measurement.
{"formula": "SmMgPd", "space_group": "P-62m", "property": "relaxed structure and formation energy", "method": {"name": "r²SCAN", "program": "our DFT code", "known_error": "On compounds of trivalent lanthanides with 4f in the core in our tests, it missed measured volumes by 1.5% and five formation enthalpies by 0.1 eV per atom on average. Its competing phases and elements may have used one too. Put on one zero, their energies agreed within 0.13 meV per atom in nine of ten, but about one magnetic run in fifty ended in another state."}, "notes": ["A learned potential took the relaxation's first steps, and DFT finished it. No distortion of lower symmetry was looked for, except any that an order of spins or orbitals brings, so the crystal may be unstable against one.", "The hull is built from a list of measured and predicted phases of these elements, in the same method. Most of those were relaxed by a learned potential and then loosely by DFT, which in a few left the potential's cell as it was.", "The states at the Fermi level are averaged over about 0.1 eV.", "A label such as Pd1 counts that element's sites, in the structure's order.", "Our list of phases has no other structure of this formula, so none was compared.", "Sm is calculated as trivalent, with its 4f electrons held in the core, so their moment and levels are left out. Its PAW file is pslibrary's, regenerated with an added f projector that was set by agreement with VASP.", "Holding 4f in the core leaves false steps in formation energy from one lanthanide to the next. The energy above the hull mostly cancels these steps. A frozen 4f shell overstates the lanthanides' contraction. In our r²SCAN tests against measured cells, insulators' volumes were typically 2% too large with Pr or Nd and 1 to 2% too small with Dy to Tm, against 0.5% too large with Y, La or Lu."], "values": {"formation_energy_eV_per_atom": -0.679, "energy_above_hull_meV_per_atom": 0, "band_gap_eV": 0.0, "states_at_fermi_level_per_eV_per_atom": 0.76, "unenhanced_sommerfeld_coefficient_mJ_per_K2_per_mol_of_atoms": 1.8, "density_g_per_cm3": 6.96, "volume_Å3_per_atom": 22.34, "magnetic_order_without_4f_moments": "none", "dimensions_of_bonding": 3, "is_polar": false, "nearest_neighbours_Å": {"Mg–Pd": 2.71, "Sm–Pd": 3.04}, "neighbours": {"Sm": "5 Pd (4 at 3.04 and 1 at 3.15 Å) and 6 Mg (2 at 3.30 and 4 at 3.40 Å)", "Mg": "4 Pd (2 at 2.71 and 2 at 2.95 Å), 2 Mg at 3.15 Å and 6 Sm (2 at 3.30 and 4 at 3.40 Å)", "Pd1": "6 Mg at 2.71 Å and 3 Sm at 3.15 Å", "Pd2": "3 Mg at 2.95 Å and 6 Sm at 3.04 Å"}, "shortest_distances_of_other_pairs_Å": {"Sm–Sm": 3.96}, "lowest_mixture_of_other_formulas": [{"formula": "Sm2MgPd2", "space_group": "P4/mbm", "share_of_atoms": 0.556, "formation_energy_eV_per_atom": -0.764, "structure_is_from": "the Materials Project"}, {"formula": "SmMg2Pd", "space_group": "Cmcm", "share_of_atoms": 0.444, "formation_energy_eV_per_atom": -0.535, "structure_is_by_analogy": true}], "energy_above_that_mixture_meV_per_atom": -17}, "structure": {"cell": {"a": 7.595, "c": 4.025}, "sites": [["Sm", "3f", 0.4153, 0, 0], ["Mg", "3g", 0.7604, 0, 0.5], ["Pd", "1a", 0, 0, 0], ["Pd", "2d", "1/3", "2/3", 0.5]], "relaxed_in": "r²SCAN", "before_relaxation": {"source": "a calculated one from the Materials Project", "space_group": "P-62m", "cell": {"a": 7.557, "c": 4.072}, "sites": [["Sm", "3f", 0.4135, 0, 0], ["Mg", "3g", 0.7601, 0, 0.5], ["Pd", "1a", 0, 0, 0], ["Pd", "2d", "1/3", "2/3", 0.5]]}}, "notes_on_the_results": {"notes": ["The formation energy is relative to rhombohedral Sm, hcp Mg and fcc Pd (ferromagnetic in r²SCAN, unlike the real metal; the moments lower it by about 10 meV per atom).", "The relaxed crystal is itself among the listed phases, one from the Materials Project, and the Materials Project or the COD lists a sample in its space group.", "No lower state came from starting with parallel or opposed spins."]}, "run_times": {"relaxation_and_ground_state": ["The learned potential PET-OMat, first guess at the structure, which DFT may not use (9 atoms): 11 s on 4 vCPUs (AMD EPYC).", "Our DFT code, r²SCAN single point, 13 runs (9 atoms): from 11 s (250 k-points, light settings) to 38 s (225 k-points, spin-polarised, light settings) on 4 vCPUs (AMD EPYC), summing to 4.7 min.", "Our DFT code, r²SCAN single point, 6 runs (18 atoms, spin-polarised, light settings): from 10 s (5×5×5 k-mesh) to 59 s (162 k-points) on 16 vCPUs (AMD EPYC), summing to 2.5 min.", "Our DFT code, r²SCAN relaxation (9 atoms, 225 k-points, 5 steps): 29 s on 4 vCPUs (AMD EPYC).", "Our DFT code, r²SCAN single point with band energies (9 atoms, 270 k-points, bands at 120 k-points): 11 s on 16 vCPUs (AMD EPYC).", "Together these used 65 vCPU-minutes."]}}